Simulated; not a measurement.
{"formula": "ScPd2AgAl2", "space_group": "P-3m1", "property": "orbital make-up of the electronic states", "method": {"name": "r²SCAN, with Löwdin's projections of the states", "program": "our DFT code", "known_error": "In our tests on 61 crystals, our DFT code and VASP agreed within 0.05 eV on a centre and 1 point on a share nine times in ten, but another choice of orbitals often changes a share by 10 to 60% of itself, and typically moves a centre by 0.1 eV, or by 0.3 for an early metal's d and 0.7 for a metal's p."}, "notes": ["Our DFT code projects the states on free atoms' orbitals, made orthogonal by Löwdin's method, and our own script averages over energy, so counts and shares are approximate.", "A shell's centre is the mean energy of the middle 80% of its filled states, over all its element's atoms, and its marks are the means around their 10% and 90% points. Its count includes its share of the bonds, so a formally empty shell has one too.", "Energies are from the Fermi level, and states are counted down to −12 eV, or −17 for Sc 3d and Al 3p. A shell may have gaps between its marks, so its centre is a mean and needn't be a level. Weight in a distant band can pull a mark far out, and the centre too.", "Densities of states are of both spins, and are converged to about 5%, except beside narrow peaks and in dips. Those at the Fermi level are averaged over about 0.1 eV, so beside a steep edge they take in its tail.", "The rest of the states lies in shells that aren't named, such as most elements' outer s, or in no orbital, as between the atoms. Most metals' empty p shells aren't projected on, so their neighbours' counts and shares take in part of that weight.", "The d shell of Sc is wide enough to take in part of the neighbours' states, so its weight in the filled states and at the Fermi level can be too high."], "structure": {"cell": {"a": 4.397, "c": 5.864}, "sites": [["Sc", "1a", 0, 0, 0], ["Pd", "2d", "1/3", "2/3", 0.2525], ["Ag", "1b", 0, 0, 0.5], ["Al", "2d", "1/3", "2/3", 0.7052]], "relaxed_in": "r²SCAN", "starting_structure": "a calculated one from the Alexandria database"}, "values": {"filled_shells": {"Sc 3d": {"electrons_per_atom": 1.7, "centre_eV": -2.21, "lower_mark_eV": -5.7, "upper_mark_eV": -0.2}, "Pd 4d": {"electrons_per_atom": 9.3, "centre_eV": -3.72, "lower_mark_eV": -5.3, "upper_mark_eV": -2.4}, "Ag 4d": {"electrons_per_atom": 9.7, "centre_eV": -5.64, "lower_mark_eV": -6.6, "upper_mark_eV": -3.7}, "Al 3p": {"electrons_per_atom": 2.3, "centre_eV": -3.32, "lower_mark_eV": -6.6, "upper_mark_eV": -0.6}}, "states_at_the_fermi_level_per_eV_per_atom": 0.41, "mean_states_per_eV_per_atom_in_ranges_from_the_fermi_level": {"−1.5 to 0 eV": 0.43, "−0.3 to 0 eV": 0.41, "0 to 0.3 eV": 0.43, "0 to 1.5 eV": 0.49}, "shares_at_the_fermi_level_percent": {"Sc 3d": 36, "Al 3p": 30, "Pd 4d": 14, "Ag 4d": 3, "the rest": 18}, "states_at_the_fermi_level_per_eV_per_atom_of_its_element": {"Sc 3d": 0.89, "Pd 4d": 0.17, "Ag 4d": 0.076, "Al 3p": 0.37}}, "ground_state": {"method": "r²SCAN", "program": "our DFT code", "energy_above_hull_meV_per_atom": 83, "magnetic_order": "none"}, "notes_on_the_results": {"notes": ["Within 1.5 eV of the Fermi level the density of states, per eV and atom and averaged over about 0.1 eV, is highest (0.58) at +1.15 eV. Within 1.5 eV of the Fermi level it is lowest (0.38) at −0.45 eV."]}, "run_times": {"this_property": ["Our DFT code, r²SCAN single point with density of states (6 atoms, 486 k-points, 3,179-point k-mesh for the density of states): 28 s on 4 vCPUs (AMD EPYC)."]}}